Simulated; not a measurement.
{"step": "SiHF2* → SiF2* + H*", "face": "Mo(321)", "about": "Part of a network of reactions for the thermal atomic layer deposition of Mo on itself. The slab was cut from the crystal at rev-vdW-DF2's lattice (a = 3.149 Å), and is 8.2 Å thick, with its lowest 45% of atoms held. It has narrow (110) terraces, between close-packed steps. In rev-vdW-DF2's tests of this slab with Cl, CO and an adatom, a finer k-mesh than the energies' moved an energy of adsorption by up to 0.02 eV (0.9%), a wider cell (where the site was the same) by 0.010 eV (0.5%), and more held layers by 0.007 eV (0.4%), where the percentages are of those energies' mean size.", "method": "Plane-wave PAW DFT in our DFT code. rev-vdW-DF2 made the structures and vibrations, from starts that learned potentials proposed, and r²SCAN+rVV10, optB88-vdW and RPBE are single points on those structures. optB88-vdW is close kin to rev-vdW-DF2, so their agreement shows little, and RPBE has no dispersion, so it binds large fragments too weakly. A star marks what is adsorbed. Each fragment is alone in its cell on a clean face, where a film that grows is crowded and rough. Energies are electronic, with no zero-point energy unless they say so. The slab is Mo66, with its lowest 30 atoms held, in a cell of 1.11 nm² by 22.5 Å, with a dipole correction. Its k-mesh is 2×2 shifted for structures and 3×3 for energies, which are extrapolated from a Gaussian smearing of 0.2 eV. Each energy had a search for lower electronic states. rev-vdW-DF2's also tested for a magnet, and the other methods have spin only where it found one. Wavenumbers are with the slab held still, so by the reduced mass the stretch of a bond to one of its atoms is too low, by up to about half where that atom is much the lighter. Reactants and products are each at their lowest found, and apart, from runs that aren't among those timed here. Atoms count as bonded within 1.22 times the sum of their covalent radii plus 0.1 Å, and hollows of different stacking aren't told apart.", "search": "The learned potential PET-MAD began 18 scans and 40 guesses with the bonds half made, and refined the lowest, which it also tried at 24 other places. Another learned potential climbed from 32 copies of the lowest tops. DFT tried 2 of the lowest paths, and a lower one may exist. Moves between sites and conformers are taken to be faster than the step. One calculator jumped between all these structures, which is the likely cause of any warning on its trajectory's energy.", "known_errors": ["Against 15 barriers of small molecules on Ru, Rh, Ir and NiAl, derived from measurements (three are those of functionals that match molecular beams, one of them RPBE), the mean absolute error was 0.41 eV (46% of the mean size) in rev-vdW-DF2, 0.50 (55%) in r²SCAN+rVV10, 0.35 (39%) in optB88-vdW and 0.16 (18%) in RPBE. On average rev-vdW-DF2 put the 7 from the gas 0.56 eV (77%) too low, the 5 splittings on the surface 0.29 eV (31%) too low and the 3 recombinations 0.28 eV (22%) too high. In rev-vdW-DF2, 29 differences between them of over 0.2 eV (0.87 on average) were 58% off, and 86% had the right sign. So rev-vdW-DF2 missed our pass mark (0.2 eV and 25%, with differences under 50% off and 85% right in sign). RPBE met it. Trends between faces are barely tested. No measured case had a halogen, a precursor or a large ligand, or was on Mo or a silicide.", "A random 162 steps were searched again on PET-MAD alone, about three times as hard and from another seed. In rev-vdW-DF2 its top was over 0.1 eV lower (about 14% of a typical barrier) in 24, and that much higher in 11. Only 10 of the lower ones were converged saddles that lead to the products, and those were at most 0.5 eV lower.", "As a test of the program alone, VASP made r²SCAN+rVV10 single points on the same structures for 1099 steps of smaller fragments without spin. Its barriers differed from our DFT code's by a mean 0.004 eV (0.6% of their mean size), and by at most 0.03."], "outcome": "The top is a saddle that was converged on DFT's forces, with a negative curvature along its mode. DFT relaxations from its two sides gave the structures before and after it. Those could stop at 0.05 eV/Å, so either may be a shelf and no true minimum.", "top_above_the_reactants_eV": {"rev-vdW-DF2": 0.15, "r²SCAN+rVV10": 0.17, "optB88-vdW": 0.17, "RPBE": 0.15, "range": "0.02 eV, 13% of their mean size (0.02 eV without RPBE)"}, "reaction_energy_eV": {"rev-vdW-DF2": -0.27, "r²SCAN+rVV10": -0.28, "optB88-vdW": -0.27, "RPBE": -0.3, "range": "0.03 eV, 11% of their mean size (0.01 eV without RPBE)", "signs": "agree"}, "rates": {"about": "By transition-state theory, at kT/h over the highest in free energy of the top and the two sides, with no tunnelling, diffusion or count of equivalent paths. Where two fragments meet, a constant is per site, and is to be multiplied by both coverages. The adsorbate's atoms vibrate harmonically on a rigid slab, with imaginary modes and those under 50 cm⁻¹ raised to that, which understates the entropy of what is loosely bound.", "°C": [200, 300, 400], "forward": {"rev-vdW-DF2_zero_point_change_to_the_top_eV": -0.07, "rev-vdW-DF2_prefactor_over_the_top_at_300_°C_per_s": "1.4e+13", "log10_rate_constant_per_s": {"rev-vdW-DF2": [12.2, 12.5, 12.6], "r²SCAN+rVV10": [12.1, 12.3, 12.5], "optB88-vdW": [12.0, 12.3, 12.5], "RPBE": [12.2, 12.4, 12.6], "range": [0.2, 0.2, 0.1], "range_without_RPBE": [0.2, 0.2, 0.1]}}, "backward": {"rev-vdW-DF2_zero_point_change_to_the_top_eV": -0.04, "rev-vdW-DF2_prefactor_over_the_top_at_300_°C_per_s": "7.0e+12", "log10_rate_constant_per_s": {"rev-vdW-DF2": [8.8, 9.5, 10.1], "r²SCAN+rVV10": [8.5, 9.3, 9.9], "optB88-vdW": [8.5, 9.3, 9.9], "RPBE": [8.4, 9.2, 9.8], "range": [0.4, 0.3, 0.3], "range_without_RPBE": [0.3, 0.2, 0.2]}}}, "in_rev-vdW-DF2": {"apart": {"SiHF2*": "F to 1 Mo; Si to 5 Mo; H to 1 Mo", "SiF2*": "Si to 5 Mo; F to 1 Mo", "H*": "H to 2 Mo"}, "along_the_path": {"before": {"eV_against_the_top_on_the_structures_mesh": -0.15, "parting_Si2–H3_Å": 1.68, "bonded": "F to 1 Mo; Si to 5 Mo; H to 1 Mo"}, "top": {"eV_against_the_top_on_the_structures_mesh": 0.0, "parting_Si2–H3_Å": 2.08, "bonded": "F to 1 Mo; Si to 5 Mo; H to 1 Mo"}, "after": {"eV_against_the_top_on_the_structures_mesh": -0.29, "parting_Si2–H3_Å": 3.37, "bonded": "F to 1 Mo; Si to 5 Mo; H to 3 Mo"}}, "at_the_top": {"bonds_to_the_slab_Å": {"F1–Mo(s)": [2.28], "Si2–Mo(s)": [2.51, 2.53, 2.95, 2.96, 3.13], "H3–Mo(s)": [1.8]}, "own_bonds_Å": {"F1–Si2": 1.73, "Si2–F4": 1.63}, "bader_charge_e": -0.81, "bader_charges_e": {"F1": -0.86, "Si2": 1.27, "H3": -0.35, "F4": -0.87}, "work_function_eV": {"clean": 4.45, "with_it": 4.75}, "d_band_centre_of_the_bonded_atoms_when_clean_eV": -0.21, "largest_move_of_a_slab_atom_Å": 0.11, "wavenumbers_cm-1": "617i 89 102 144 161 229 243 373 380 567 776 1603", "structure_Å": "F1 0.00 0.00 1.77; Si2 0.14 1.46 0.85; H3 2.16 0.96 0.80; F4 -0.17 2.40 2.14; Mo(s) -0.87 -1.19 0.03; Mo(s) 1.08 -0.38 -1.49; Mo(s) -0.92 1.53 -1.45; Mo(s) 0.06 3.97 -0.71; Mo(s) 2.07 2.04 -0.65"}}, "run_times": ["a search for a fragment's poses with the learned potential PET-MAD (70 atoms): 594 s on 16 vCPUs (Intel Xeon).", "a search for a step's saddles with the learned potential PET-MAD (70 atoms): 476 s on 16 vCPUs (Intel Xeon).", "rev-vdW-DF2 search for a saddle and its ends in our DFT code, with the learned potential PET-MAD choosing the steps (70 atoms): 675 s on 16 vCPUs (Intel Xeon).", "rev-vdW-DF2 relaxation of a slab in our DFT code (66 atoms): 29 s on 16 vCPUs (AMD EPYC).", "rev-vdW-DF2 single point on a slab in our DFT code, with a search for lower electronic states, 3 runs (66 to 70 atoms): 15 to 793 s each on 16 vCPUs (AMD EPYC, Intel Xeon).", "r²SCAN+rVV10 single point on a slab in our DFT code, with a search for lower electronic states, 2 runs (66 to 70 atoms): 109 to 139 s each on 16 vCPUs (AMD EPYC).", "optB88-vdW single point on a slab in our DFT code, with a search for lower electronic states, 2 runs (66 to 70 atoms): 31 to 54 s each on 16 vCPUs (AMD EPYC).", "RPBE single point on a slab in our DFT code, with a search for lower electronic states, 2 runs (66 to 70 atoms): 29 to 81 s each on 16 vCPUs (AMD EPYC, Intel Xeon).", "searches for saddles and their ends with a learned potential, and not DFT (70 atoms): 22 s on one shared H100.", "rev-vdW-DF2 force constants of an adsorbate by finite differences in our DFT code (70 atoms): 341 s on 16 vCPUs (AMD EPYC)."]}